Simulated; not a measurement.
{"formula": "BaAu2As4", "space_group": "Fddd", "property": "band gap", "method": {"name": "HSE06, without phonons or spin–orbit coupling, but for the values that name the coupling", "program": "dft"}, "notes": ["The change that spin–orbit coupling makes to the gap is from HSE06 made self-consistent with it.", "In our tests on 16 gaps under 4 eV, HSE06 with the coupling was 0.2 eV narrower than measured on average, and it can be 1 eV narrower in an ionic crystal.", "Coordinates of k are in the reciprocal axes of the conventional cell."], "structure": {"origin_choice": 2, "cell": {"a": 6.752, "b": 9.233, "c": 22.388}, "sites": [["Ba", "8a", 0.125, 0.125, 0.125], ["Au", "16g", 0.125, 0.125, 0.291], ["As", "32h", 0.0563, 0.0023, 0.5519]], "relaxed_in": "r²SCAN+rVV10", "starting_structure": "a calculated one, made by putting other elements into a structure from the Materials Project or the Crystallography Open Database and relaxing it with the learned potential PET-OMat"}, "values": {"band_gap_eV": 0.62, "gap_type": "indirect", "valence_top_at": "zone-boundary point k = (0.5, 0.5, 0.5)", "conduction_bottom_at": "Γ", "least_direct_gap_eV": 0.87, "least_direct_gap_at": "Γ", "band_gap_with_spin_orbit_eV": 0.69, "least_direct_gap_with_spin_orbit_eV": 0.87}, "ground_state": {"method": "r²SCAN+rVV10", "program": "dft", "energy_above_hull_meV_per_atom": 0, "band_gap_eV": 0.36, "band_gap_with_spin_orbit_eV": 0.43, "magnetic_order": "none"}, "notes_on_the_results": {"on_the_method": {"known_error": "In our tests on 27 semiconductors to which it gave under 1 eV, HSE06 missed the measured gap by 0.2 eV on average."}}, "run_times": {"this_property": ["HSE06 single point with band energies, 2 runs (14 atoms): 28 s (15 k-points, bands at 1 k-point) and 50 s (48 k-points, bands at 4 k-points) on 16 vCPUs (AMD EPYC).", "HSE06+SOC single point with band energies (14 atoms, 15 k-points, bands at 1 k-point): 92 s on 32 vCPUs (AMD EPYC).", "Together these used 70 vCPU-minutes."]}}